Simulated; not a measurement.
{"formula": "LiHoO2", "space_group": "P2_1/c", "property": "infrared spectrum", "method": {"name": "r²SCAN, from the harmonic vibrations at Γ and the Born charges", "program": "our DFT code", "known_error": "In our tests of r²SCAN on 200 measured infrared and Raman lines of 41 crystals, half of the frequencies were within 1.6% and nine in ten within 7%, soft ones worst, but no intensity was compared with a measurement; none of those tests used our PAW files with 4f in the core."}, "notes": ["By symmetry, the optical modes are 12Ag + 12Bg, seen in Raman spectra alone; and 11Au + 10Bu, seen in infrared spectra alone.", "Only a few kinds of bond are examined in naming a mode's motion, so it may also stretch others.", "The lines are at their harmonic, transverse frequencies. Stability away from Γ wasn't calculated. Intensities are areas, averaged over directions and for a mole of the formula as it's written. A relative one has the largest as 100, and is null where symmetry forbids the line. Brackets give the direction of the field that is absorbed. Only the main shares of the kinetic energy are given.", "The remaining notes are on the crystal's structure and ground state.", "A real form can lie above another if it is made at high pressure or temperature. DFT can also misrank two forms, as r²SCAN puts rutile above anatase, and hcp Co above bcc.", "Ho is calculated as trivalent, with its 4f electrons held in the core, so their moment and levels are left out. Its PAW file is pslibrary's, regenerated with an added f projector that was set by agreement with VASP.", "The gap in r²SCAN is usually too narrow, but the 4f levels that are left out, above all Pr's and Tb's, can really lie inside a wide gap, and make the real one narrower still."], "caution": "The crystal's structure or ground state is in some doubt; see the notes after the results.", "structure": {"cell": {"a": 6.144, "b": 6.086, "c": 6.236, "beta": 119.42}, "sites": [["Li", "4e", 0.2062, 0.157, 0.432], ["Ho", "4e", 0.2676, 0.6311, 0.5231], ["O", "4e", 0.0474, 0.6079, 0.7364], ["O", "4e", 0.4869, 0.1742, 0.1509]], "relaxed_in": "r²SCAN", "starting_structure": "a calculated one from the Materials Project"}, "values": {"infrared_active_lines": 21, "strongest_line_cm-1": 283, "its_intensity_km_per_mol": 611, "total_intensity_km_per_mol": 2795, "highest_polar_longitudinal_frequency_cm-1": 708, "lines": [{"frequency_cm-1": 93, "symmetry": "Ag", "relative_intensity": null, "raman_active": true, "kinetic_energy": "Ho 85%"}, {"frequency_cm-1": 94, "symmetry": "Au (∥ b)", "relative_intensity": 0, "raman_active": false, "kinetic_energy": "Ho 86%"}, {"frequency_cm-1": 110, "symmetry": "Ag", "relative_intensity": null, "raman_active": true, "kinetic_energy": "Ho 86%"}, {"frequency_cm-1": 114, "symmetry": "Bg", "relative_intensity": null, "raman_active": true, "kinetic_energy": "Ho 88%"}, {"frequency_cm-1": 122, "symmetry": "Bu (⊥ b)", "relative_intensity": 6, "raman_active": false, "kinetic_energy": "Ho 65%, Li 28%"}, {"frequency_cm-1": 143, "symmetry": "Bg", "relative_intensity": null, "raman_active": true, "kinetic_energy": "Ho 89%"}, {"frequency_cm-1": 155, "symmetry": "Ag", "relative_intensity": null, "raman_active": true, "kinetic_energy": "Ho 83%"}, {"frequency_cm-1": 156, "symmetry": "Bg", "relative_intensity": null, "raman_active": true, "kinetic_energy": "Ho 60%, Li 29%"}, {"frequency_cm-1": 174, "symmetry": "Au (∥ b)", "relative_intensity": 1, "raman_active": false, "kinetic_energy": "Ho 81%"}, {"frequency_cm-1": 197, "symmetry": "Ag", "relative_intensity": null, "raman_active": true, "kinetic_energy": "Li 83%"}, {"frequency_cm-1": 206, "symmetry": "Bu (⊥ b)", "relative_intensity": 13, "raman_active": false, "kinetic_energy": "Li 67%, Ho 30%"}, {"frequency_cm-1": 214, "symmetry": "Bg", "relative_intensity": null, "raman_active": true, "kinetic_energy": "Ho 45%, Li 37%, O 18%"}, {"frequency_cm-1": 221, "symmetry": "Au (∥ b)", "relative_intensity": 1, "raman_active": false, "kinetic_energy": "Li 52%, O 36%"}, {"frequency_cm-1": 246, "symmetry": "Au (∥ b)", "relative_intensity": 0, "raman_active": false, "kinetic_energy": "O 75%"}, {"frequency_cm-1": 258, "symmetry": "Ag", "relative_intensity": null, "raman_active": true, "kinetic_energy": "O 81%, Ho 15%"}, {"frequency_cm-1": 271, "symmetry": "Ag", "relative_intensity": null, "raman_active": true, "kinetic_energy": "O 83%"}, {"frequency_cm-1": 282, "symmetry": "Bg", "relative_intensity": null, "raman_active": true, "kinetic_energy": "O 82%"}, {"frequency_cm-1": 283, "symmetry": "Bu (⊥ b)", "relative_intensity": 100, "raman_active": false, "kinetic_energy": "O 81%, Ho 16%"}, {"frequency_cm-1": 300, "symmetry": "Au (∥ b)", "relative_intensity": 56, "raman_active": false, "kinetic_energy": "O 76%, Ho 18%"}, {"frequency_cm-1": 303, "symmetry": "Bu (⊥ b)", "relative_intensity": 70, "raman_active": false, "kinetic_energy": "O 76%, Ho 16%"}, {"frequency_cm-1": 341, "symmetry": "Ag", "relative_intensity": null, "raman_active": true, "kinetic_energy": "O 85%"}, {"frequency_cm-1": 343, "symmetry": "Bu (⊥ b)", "relative_intensity": 1, "raman_active": false, "kinetic_energy": "O 93%"}, {"frequency_cm-1": 361, "symmetry": "Au (∥ b)", "relative_intensity": 0, "raman_active": false, "kinetic_energy": "O 74%, Li 24%"}, {"frequency_cm-1": 378, "symmetry": "Bg", "relative_intensity": null, "raman_active": true, "kinetic_energy": "O 64%, Li 33%"}, {"frequency_cm-1": 385, "symmetry": "Bg", "relative_intensity": null, "raman_active": true, "kinetic_energy": "O 76%, Li 22%"}, {"frequency_cm-1": 391, "symmetry": "Au (∥ b)", "relative_intensity": 3, "raman_active": false, "kinetic_energy": "O 65%, Li 33%", "motion": "stretches Li–O"}, {"frequency_cm-1": 393, "symmetry": "Bu (⊥ b)", "relative_intensity": 6, "raman_active": false, "kinetic_energy": "O 55%, Li 40%"}, {"frequency_cm-1": 402, "symmetry": "Ag", "relative_intensity": null, "raman_active": true, "kinetic_energy": "O 89%"}, {"frequency_cm-1": 419, "symmetry": "Ag", "relative_intensity": null, "raman_active": true, "kinetic_energy": "Li 58%, O 39%", "motion": "stretches Li–O"}, {"frequency_cm-1": 424, "symmetry": "Bu (⊥ b)", "relative_intensity": 46, "raman_active": false, "kinetic_energy": "O 62%, Li 38%", "motion": "stretches Li–O"}, {"frequency_cm-1": 436, "symmetry": "Au (∥ b)", "relative_intensity": 31, "raman_active": false, "kinetic_energy": "O 60%, Li 39%"}, {"frequency_cm-1": 445, "symmetry": "Bg", "relative_intensity": null, "raman_active": true, "kinetic_energy": "O 76%, Li 23%", "motion": "stretches Li–O"}, {"frequency_cm-1": 452, "symmetry": "Au (∥ b)", "relative_intensity": 23, "raman_active": false, "kinetic_energy": "O 83%, Li 16%"}, {"frequency_cm-1": 458, "symmetry": "Bu (⊥ b)", "relative_intensity": 28, "raman_active": false, "kinetic_energy": "O 85%"}, {"frequency_cm-1": 468, "symmetry": "Ag", "relative_intensity": null, "raman_active": true, "kinetic_energy": "O 80%, Li 19%"}, {"frequency_cm-1": 475, "symmetry": "Bg", "relative_intensity": null, "raman_active": true, "kinetic_energy": "O 76%, Li 23%"}, {"frequency_cm-1": 483, "symmetry": "Bg", "relative_intensity": null, "raman_active": true, "kinetic_energy": "O 79%, Li 21%"}, {"frequency_cm-1": 506, "symmetry": "Au (∥ b)", "relative_intensity": 37, "raman_active": false, "kinetic_energy": "O 87%"}, {"frequency_cm-1": 527, "symmetry": "Ag", "relative_intensity": null, "raman_active": true, "kinetic_energy": "O 91%"}, {"frequency_cm-1": 558, "symmetry": "Bu (⊥ b)", "relative_intensity": 24, "raman_active": false, "kinetic_energy": "Li 89%", "motion": "stretches Li–O"}, {"frequency_cm-1": 562, "symmetry": "Bg", "relative_intensity": null, "raman_active": true, "kinetic_energy": "Li 78%, O 22%", "motion": "stretches Li–O"}, {"frequency_cm-1": 572, "symmetry": "Ag", "relative_intensity": null, "raman_active": true, "kinetic_energy": "Li 85%", "motion": "stretches Li–O"}, {"frequency_cm-1": 576, "symmetry": "Au (∥ b)", "relative_intensity": 6, "raman_active": false, "kinetic_energy": "Li 80%, O 19%", "motion": "stretches Li–O"}, {"frequency_cm-1": 638, "symmetry": "Bu (⊥ b)", "relative_intensity": 6, "raman_active": false, "kinetic_energy": "O 96%"}, {"frequency_cm-1": 647, "symmetry": "Bg", "relative_intensity": null, "raman_active": true, "kinetic_energy": "O 90%"}]}, "ground_state": {"method": "r²SCAN", "program": "our DFT code", "energy_above_hull_meV_per_atom": 13, "magnetic_order_without_4f_moments": "none"}, "notes_on_the_results": {"notes": ["The Born charges, as means over directions and each element's atoms, are 1.01 for Li, 3.62 for Ho and −2.32 for O. A line's dipole needn't follow from the mean Born charges, since their principal values run from −3.23 to −1.49 for O.", "The remaining notes are on the crystal's structure and ground state.", "The crystal lies 13 meV per atom above another structure of this formula, one built by analogy with a form of LiDyO₂, in space group Pnma."]}, "run_times": {"this_property": ["Our DFT code, r²SCAN DFPT Γ-point phonons, permittivity and Born charges with their ground state (16 atoms, 48 k-points, 96-point k-mesh for the field's response in a reduced basis, 6×6×6 k-mesh for the sum of the electric susceptibility): 4.0 min on 16 vCPUs (AMD EPYC)."]}}